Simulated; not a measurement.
{"formula": "CsLiP2O6", "space_group": "Fdd2", "property": "Bader charges", "method": {"name": "r²SCAN, with Bader's analysis of the density", "program": "our DFT code", "known_error": "In our tests on over 100 crystals, our DFT code's and VASP's mean charges of an element differed by 0.01 e in the median, and by about 0.3 e at most, in perchlorates, where our DFT code's match a calculation with all the electrons."}, "notes": ["A Bader charge is not an oxidation state: in a salt it's usually smaller, and in an alloy it also counts how the atoms share the space.", "Our own script averages the atoms' charges, and gives any maximum of the density on a bond between two like atoms of a non-metal or metalloid to those atoms.", "The remaining notes are on the crystal's structure and ground state.", "The gap in r²SCAN is typically 20 to 30% too narrow, by our tests."], "values": {"mean_charges_e": {"Cs": 0.92, "Li": 0.91, "P": 3.86, "O": -1.59}, "mean_basin_volumes_Å3": {"Cs": 36.5, "Li": 3.1, "P": 2.9, "O": 17.7}}, "structure": {"cell": {"a": 18.998, "b": 19.505, "c": 13.185}, "sites": [["Cs", "16b", 0.0014, 0.1281, 0], ["Cs", "16b", 0.1239, 0.2706, 0.7704], ["Li", "16b", 0.0199, 0.0942, 0.2793], ["Li", "16b", 0.1027, 0.0127, 0.8045], ["P", "16b", 0.0096, 0.3413, 0.0013], ["P", "16b", 0.0207, 0.387, 0.2182], ["P", "16b", 0.0792, 0.2469, 0.2548], ["P", "16b", 0.1194, 0.4738, 0.7213], ["O", "16b", 0.0113, 0.3881, 0.9128], ["O", "16b", 0.0199, 0.3059, 0.2408], ["O", "16b", 0.0276, 0.39, 0.0964], ["O", "16b", 0.0436, 0.1817, 0.2285], ["O", "16b", 0.0501, 0.0874, 0.7477], ["O", "16b", 0.0536, 0.2784, 0.003], ["O", "16b", 0.0626, 0.426, 0.6894], ["O", "16b", 0.0707, 0.1794, 0.529], ["O", "16b", 0.0847, 0.4201, 0.2603], ["O", "16b", 0.0877, 0.2539, 0.3761], ["O", "16b", 0.1015, 0.0332, 0.2871], ["O", "16b", 0.1041, 0.016, 0.9532]], "relaxed_in": "r²SCAN", "starting_structure": "a measured one from the Crystallography Open Database"}, "ground_state": {"method": "r²SCAN", "program": "our DFT code", "energy_above_hull_meV_per_atom": 0, "magnetic_order": "none"}, "run_times": {"this_property": ["Our DFT code, r²SCAN single point with Bader charges (80 atoms, 32 k-points): 82 s on 16 vCPUs (AMD EPYC)."]}}